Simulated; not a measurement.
{"formula": "TaNbMnFe", "space_group": "F-43m", "property": "Bader charges", "method": {"name": "r²SCAN, with Bader's analysis of the density", "program": "our DFT code", "known_error": "In our tests on over 100 crystals, our DFT code's and VASP's mean charges of an element differed by 0.01 e in the median, and by about 0.3 e at most, in perchlorates, where our DFT code's match a calculation with all the electrons."}, "notes": ["A Bader charge is not an oxidation state: in a salt it's usually smaller, and in an alloy it also counts how the atoms share the space.", "Our own script averages the atoms' charges, and gives any maximum of the density on a bond between two like atoms of a non-metal or metalloid to those atoms.", "Electrons between the atoms, as in an electride, count as an atom's unless the density has a maximum there.", "The values leave out spin–orbit coupling.", "The remaining notes are on the crystal's structure and ground state.", "r²SCAN puts the magnetic metals Cr, Fe and Co too low in energy beside many of their compounds, so one that has been made can seem unstable, most of all where that element is among its competing phases.", "r²SCAN can give a metal moments that are too large, or that the real one lacks, and can choose the wrong order."], "values": {"mean_charges_e": {"Ta": 0.69, "Nb": 0.82, "Mn": -0.75, "Fe": -0.76}, "mean_basin_volumes_Å3": {"Ta": 15.0, "Nb": 14.0, "Mn": 14.2, "Fe": 13.9}}, "structure": {"cell": {"a": 6.113}, "sites": [["Ta", "4a", 0, 0, 0], ["Nb", "4b", 0.5, 0.5, 0.5], ["Mn", "4c", 0.25, 0.25, 0.25], ["Fe", "4d", 0.75, 0.75, 0.75]], "relaxed_in": "r²SCAN", "starting_structure": "a calculated one from the Alexandria database"}, "ground_state": {"method": "r²SCAN", "program": "our DFT code", "energy_above_hull_meV_per_atom": 87, "magnetic_order": "antiferromagnetic"}, "run_times": {"this_property": ["Our DFT code, r²SCAN single point with Bader charges (8 atoms, 2,048 k-points, spin-polarised): 78 s on 16 vCPUs (AMD EPYC)."]}}